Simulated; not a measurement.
{"formula": "Ba2Ga5Al3", "space_group": "Ibam", "property": "relaxed structure and formation energy", "method": {"name": "r²SCAN", "program": "dft", "known_error": "On alloys and other crystals with few anions or none in our tests, it missed measured formation enthalpies by 0.05 eV per atom and volumes by 1.5% on average. Its competing phases and elements may have used any of our builds. Put on one zero, their energies agreed within 0.13 meV per atom in nine of ten, but about one magnetic run in fifty ended in another state."}, "notes": ["A learned potential took the relaxation's first steps, and DFT finished it. No distortion of lower symmetry was looked for, except any that an order of spins or orbitals brings, so the crystal may be unstable against one.", "The hull is built from a list of measured and predicted phases of these elements, in the same method. Most of those were relaxed by a learned potential and then loosely by DFT, which in a few left the potential's cell as it was.", "The states at the Fermi level are averaged over about 0.1 eV.", "A label such as Ga1 counts that element's sites, in the structure's order.", "The formation energy is relative to bcc Ba, α-Ga and fcc Al.", "Our list of phases has no other structure of this formula, so none was compared."], "values": {"formation_energy_eV_per_atom": -0.439, "energy_above_hull_meV_per_atom": 16, "cohesive_energy_eV_per_atom": 3.34, "band_gap_eV": 0.0, "states_at_fermi_level_per_eV_per_atom": 0.23, "unenhanced_sommerfeld_coefficient_mJ_per_K2_per_mol_of_atoms": 0.55, "density_g_per_cm3": 5.16, "volume_Å3_per_atom": 22.67, "magnetic_order": "none", "dimensions_of_bonding": 3, "is_polar": false, "nearest_neighbours_Å": {"Ga–Al": 2.64, "Ga–Ga": 2.67, "Ba–Ga": 3.45}, "neighbours": {"Ba": "10 Ga at 3.45 to 3.55 Å and 6 Al at 3.48 to 3.62 Å", "Ga1": "4 Al at 2.67 Å, 4 Ga (2 at 3.22 and 2 at 3.37 Å) and 4 Ba at 3.50 Å", "Ga2": "5 Ga (2 at 2.67, 2 at 3.22 and 1 at 3.37 Å), 3 Al (2 at 2.70 and 1 at 3.08 Å) and 4 Ba at 3.55 Å", "Ga3": "3 Al (1 at 2.64 and 2 at 2.68 Å), 2 Ga at 2.67 Å and 4 Ba (1 at 3.45, 1 at 3.47 and 2 at 3.48 Å)", "Al1": "6 Ga (4 at 2.68 and 2 at 3.08 Å), 2 Al at 3.22 Å and 4 Ba at 3.62 Å [distorted cuboctahedron]", "Al2": "5 Ga (1 at 2.64, 2 at 2.67 and 2 at 2.70 Å) and 4 Ba (2 at 3.48, 1 at 3.49 and 1 at 3.54 Å)"}, "lowest_mixture_of_other_formulas": [{"formula": "BaGa2Al2", "space_group": "I4/mmm", "share_of_atoms": 0.75, "formation_energy_eV_per_atom": -0.438, "structure_is_from": "the Materials Project"}, {"formula": "BaGa4", "space_group": "I4/mmm", "share_of_atoms": 0.25, "formation_energy_eV_per_atom": -0.509, "structure_is_from": "the Materials Project"}], "energy_above_that_mixture_meV_per_atom": 16}, "structure": {"cell": {"a": 10.916, "b": 12.901, "c": 6.44}, "sites": [["Ba", "8j", 0.2427, 0.1262, 0], ["Ga", "4a", 0, 0, 0.25], ["Ga", "8g", 0, 0.2611, 0.25], ["Ga", "8j", 0.1354, 0.3794, 0], ["Al", "4b", 0.5, 0, 0.25], ["Al", "8j", 0.1227, 0.8715, 0]], "relaxed_in": "r²SCAN", "before_relaxation": {"source": "a calculated one from the Alexandria database", "space_group": "Ibam", "cell": {"a": 11.026, "b": 12.935, "c": 6.497}, "sites": [["Ba", "8j", 0.2435, 0.1259, 0], ["Ga", "4a", 0, 0, 0.25], ["Ga", "8g", 0, 0.2602, 0.25], ["Ga", "8j", 0.1359, 0.3795, 0], ["Al", "4b", 0.5, 0, 0.25], ["Al", "8j", 0.1235, 0.8717, 0]]}}, "notes_on_the_results": {"notes": ["The relaxed crystal is itself among the listed phases, one from Alexandria.", "No moments survive from a start with parallel spins.", "Its electrons could fill whole bands, but these overlap the next by at least 0.93 eV."]}, "run_times": {"relaxation_and_ground_state": ["The learned potential PET-MAD, first guess at the structure, which DFT may not use (20 atoms): 14 s on 4 vCPUs (Intel Xeon).", "r²SCAN single point, 2 runs (20 atoms): 34 s (96 k-points, light settings) and 40 s (24 k-points, spin-polarised) on 4 vCPUs (Intel Xeon).", "r²SCAN single point, 2 runs (20 atoms): 7 s (96 k-points, spin-polarised, light settings) and 13 s (256 k-points) on 16 vCPUs (AMD EPYC).", "r²SCAN relaxation, 2 runs (20 atoms): 20 s (256 k-points, 4 steps) and 29 s (96 k-points, 5 steps) on 16 vCPUs.", "r²SCAN single point with band energies (20 atoms, 96 k-points, bands at 117 k-points): 23 s on 16 vCPUs (AMD EPYC).", "Together these used 30 vCPU-minutes."]}}